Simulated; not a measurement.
{"film": "amorphous In–Ga–Zn oxide (In:Ga:Zn = 3:1:1)", "defect": "one H in an oxygen vacancy", "method": "Plane-wave PAW DFT in VASP 6.6.1, with the potentials In_d, Ga_d_GW, Zn, O and H, at 450 eV, in a periodic amorphous cell of about 72 metal atoms, made self-consistent at the one k-point (¼, ¼, ¼). Each run begins with a rough one in PBEsol, which in a charged cell gives a BRMIX warning, as it starts from neutral atoms. Every run is a single point at a structure that r²SCAN relaxed in our DFT code, in a cell that a learned potential had quenched. A defect's structure is a minimum from a search about one site. It needn't be the lowest there, nor its charge the stable one. The cell has one defect for about 100 O, and a uniform background cancels any charge. Its O are matched to the perfect film's by the least movement, which also names any vacant site, and a distance from the defect is from the nearest of that site and its H. r²SCAN and LAK are meta-GGAs, and HSE06 is a screened hybrid. A quadrupole coupling, as NMR sees it, is C_Q = eQV_zz/h, where V_zz is the largest principal value in size of the electric field gradient at the nucleus, with the atoms at rest and no spin. η is that tensor's asymmetry, from 0 to 1, and near 1 the sign of C_Q means little. Q is 2.85783 for ²H, −25.58 for ¹⁷O, 772 for ¹¹⁵In, 107 for ⁷¹Ga and 122 for ⁶⁷Zn, in mb (Pyykkö, Mol. Phys. 116, 1328, 2018), the last good to 8%. The cores are frozen, so their polarisation is left out. The atoms described are any H, any hydroxyl's O, the nearest metal to any H on metal and, where electrons are trapped, the nearby metal or pair of metals whose spheres gain most s electrons in r²SCAN. Beside an H, those must also match the metals that hold the electrons in our DFT code. If that leaves no O or no metal, the most changed one is added, which is that within 4 Å whose 1s level the defect moves most, up or down. In, Ga and Zn count as bonded to O within 2.65, 2.35 and 2.5 Å, and to H within 2.45, 2.2 and 2.25, and H to O within 1.3.", "film's_making": "The film is modelled by 8 cubic, periodic and stoichiometric cells of 168 atoms, with no surface and no hydrogen of their own. A learned potential cooled each from a melt, at 10 K/ps from 1,900 to 700 K, at no pressure. r²SCAN relaxed the cells to zero pressure, though a cube keeps a shear stress of about 1 GPa, and aged them: it put a vacancy (neutral, and +2) or a proton at each O, or a hydride beside each metal atom, relaxed, undid that and relaxed again, and kept any form that was over 0.04 eV lower with no O–O or metal–metal bond. A wider search can still find lower ones. A sputtered or ALD film isn't made so, and its structure may differ.", "known_errors": "Against PySCF's r²SCAN with all electrons in 11 small molecules, the gradients at In, Ga and Zn were on average 10 to 12% too small with the usual potentials, and 2 to 4% with semicore ones, which free the next s and p shells. With either they were about 4% too small at O, and 3% too large at H. In four cells of amorphous InGaZnO₄, semicore potentials raised In's by 10%, Ga's by 9% and Zn's by 4%. No value here is corrected for that. In five defects' cells with the usual potentials, a cutoff of 600 eV or four k-points moved an element's in r²SCAN by under 1% on average. No larger cell was tried, and no second code has repeated a film.", "lab_check": "Against seven measured couplings of Zn, Ga and O in crystalline oxides and hydroxides, r²SCAN's median miss was 20%, which misses our bar of 15%, LAK's 20% and HSE06's 18%. r²SCAN's were 20 to 26% too small at three Ga, 43% at the one Zn, and up to 17% too large at three O. With semicore potentials, which we tried afterwards, its median miss was 18%. We found none at In or H, or in a film.", "series": "Quadrupole couplings: single H atoms in oxygen vacancies in amorphous In–Ga–Zn oxide (In:Ga:Zn = 3:1:1)", "cell": {"name": "cell 6, site 84, from a later search", "atoms_with_no_defect": "In42 Ga14 Zn14 O98", "side_Å": 13.04, "film's_density_g/cm³": 6.27}, "charge": "−1", "hydrogen_is": "H on metal", "metals_about_the_vacant_site_in_the_perfect_film": "In4", "atoms_within_4_Å_of_the_defect_or_described_below,_by_their_numbers_in_this_cell,_xyz_in_Å": "the vacant site: -2.17 0.47 0.23; H 167: 0.00 0.00 0.00; In 16: -0.28 1.57 -0.73; In 36: -2.37 -0.25 1.85; Zn 59: 1.01 -1.56 -0.72; In 22: -3.76 1.62 -0.16; O 115: -0.91 -2.17 -0.54; O 156: 2.18 -0.99 0.77; O 84: -3.43 0.55 -2.00; In 15: -2.31 -1.25 -1.73; O 105: -0.21 -0.34 2.60; O 165: -0.81 0.35 -2.50; O 131: 0.81 2.40 0.84; O 97: -2.00 2.79 -1.11; In 33: 1.71 0.79 1.93; O 118: 1.94 -0.41 -2.09; O 134: -4.15 0.82 2.83; O 101: -4.03 -1.73 1.87; O 72: 1.30 2.59 -1.71; Ga 49: 0.68 -0.32 -3.39; O 98: -3.71 3.45 1.10; In 24: 1.37 -2.06 2.47; O 136: -5.73 0.78 0.16; O 86: -4.26 -2.09 -1.15; O 78: -1.75 2.71 3.15; In 29: -2.16 1.81 -3.27; Ga 50: 2.53 2.83 -0.30; Ga 43: -2.36 4.31 0.00; O 152: 1.35 -3.53 -1.11; O 81: 3.35 1.82 1.03; O 100: 0.29 -3.57 1.67; Ga 55: -0.43 -3.96 -0.11", "about_this_form": ["In r²SCAN this form's highest filled level lies over the conduction edge or within 0.3 eV of it, so in a larger cell the band may take its electrons.", "Its H is bonded as at charge +1, and metals nearby trap the two further electrons. Except in Ga-rich films with no In, such forms nearly always lie over their site's form at +1 in HSE06, even with the Fermi level at the conduction edge."], "nuclei": [{"nucleus": "²H of atom 167", "is": "an H on metal", "neighbours_(and_how_many_O_each_metal_has)": "In at 1.75 Å (4 O), Zn at 1.99 Å (4 O); nearest O at 2.41 and 2.51 Å", "C_Q_MHz": {"r²SCAN": 0.056, "LAK": 0.059, "HSE06": 0.058}, "η": {"r²SCAN": 0.16, "LAK": 0.16, "HSE06": 0.17}}, {"nucleus": "¹⁷O of atom 131", "is": "the most changed O within 4 Å", "neighbours_(and_how_many_O_each_metal_has)": "In at 2.09 Å (4 O), In at 2.10 Å (5 O), Ga at 2.10 Å (5 O), In at 2.15 Å (6 O)", "from_the_defect_Å": 2.67, "in_the_perfect_film": "In at 2.00 Å (5 O), In at 2.10 Å (6 O), In at 2.13 Å (5 O), Ga at 2.31 Å (5 O)", "moved_from_there_Å": 0.29, "in_the_perfect_film_in_r²SCAN": {"C_Q_MHz": 2.84, "η": 0.65}, "C_Q_MHz": {"r²SCAN": -1.61, "LAK": -1.54, "HSE06": -1.67}, "η": {"r²SCAN": 0.58, "LAK": 0.54, "HSE06": 0.63}}, {"nucleus": "¹¹⁵In of atom 16", "is": "the nearest metal to an H on metal", "neighbours": "O at 2.09, 2.12, 2.14 and 2.21 Å; H at 1.75 Å; nearest metal Ga at 3.11 Å", "from_the_defect_Å": 1.75, "in_the_perfect_film": "O at 2.00, 2.10, 2.12, 2.19 and 2.23 Å; nearest metal In at 3.14 Å", "moved_from_there_Å": 0.29, "in_the_perfect_film_in_r²SCAN": {"C_Q_MHz": -278, "η": 0.62}, "C_Q_MHz": {"r²SCAN": 282, "LAK": 279, "HSE06": 293}, "η": {"r²SCAN": 0.8, "LAK": 0.82, "HSE06": 0.81}}, {"nucleus": "¹¹⁵In of atom 36", "is": "a metal with a share of the trapped electrons", "neighbours": "O at 2.23, 2.29, 2.30 and 2.39 Å; nearest metal In at 3.07 Å", "from_the_defect_Å": 1.78, "in_the_perfect_film": "O at 2.10, 2.12, 2.14, 2.26 and 2.26 Å; nearest metal Ga at 3.19 Å", "moved_from_there_Å": 0.37, "s_electrons_gained_in_r²SCAN": 0.16, "in_the_perfect_film_in_r²SCAN": {"C_Q_MHz": 303, "η": 0.34}, "C_Q_MHz": {"r²SCAN": 233, "LAK": 238, "HSE06": 247}, "η": {"r²SCAN": 0.19, "LAK": 0.31, "HSE06": 0.21}}, {"nucleus": "¹¹⁵In of atom 22", "is": "a metal with a share of the trapped electrons", "neighbours": "O at 2.15, 2.17, 2.23, 2.32 and 2.33 Å; nearest metal Ga at 3.03 Å", "from_the_defect_Å": 1.99, "in_the_perfect_film": "O at 2.13, 2.14, 2.18, 2.20, 2.22 and 2.26 Å; nearest metal Ga at 3.00 Å", "moved_from_there_Å": 0.26, "s_electrons_gained_in_r²SCAN": 0.07, "in_the_perfect_film_in_r²SCAN": {"C_Q_MHz": 130, "η": 0.46}, "C_Q_MHz": {"r²SCAN": 64, "LAK": 60, "HSE06": 63}, "η": {"r²SCAN": 0.53, "LAK": 0.33, "HSE06": 0.51}}], "other_atoms_within_4_Å": {"columns": "the atom (and its neighbours), its distance from the defect in Å, C_Q in MHz in the perfect film in r²SCAN, the same here in r²SCAN, LAK and HSE06, and η here in r²SCAN", "rows": ["Zn 59 (4 O and 1 H, was 4 O) 1.99 -15.4 -14.1 -14.4 -14.7 0.27", "O 115 (InGaZn) 2.41 4.81 -4.87 -4.55 -5.18 0.95", "O 156 (In3Zn) 2.51 2.33 2.50 2.42 2.51 0.29", "O 84 (In3Zn) 2.56 1.77 2.45 2.32 2.51 0.56", "In 15 (5 O, was 6 O) 2.61 -162 -205 -205 -219 0.62", "O 105 (In4) 2.63 3.43 2.56 2.50 2.68 0.59", "O 165 (In3Ga) 2.65 -2.47 2.45 2.36 2.49 0.93", "O 97 (In3Ga) 2.69 -3.15 -3.33 -3.15 -3.51 0.64", "In 33 (6 O) 2.70 175 189 187 198 0.54", "O 118 (Ga2Zn) 2.88 4.05 4.20 3.91 4.35 0.53", "O 134 (In3Ga) 3.29 -1.28 2.23 2.18 -2.37 0.98", "O 101 (In2Ga) 3.31 4.58 4.43 4.15 4.64 0.62", "O 72 (In2Ga) 3.36 5.15 5.25 4.80 5.53 0.65", "Ga 49 (4 O) 3.47 12.8 12.3 12.3 12.9 0.82", "O 98 (In3Ga) 3.47 -1.78 -2.11 -2.05 -2.16 0.85", "In 24 (6 O) 3.50 278 305 303 319 0.67", "O 136 (In4) 3.57 -1.73 -1.94 -1.83 -2.00 0.43", "O 86 (In3Ga) 3.58 2.27 2.51 2.38 2.63 0.50", "O 78 (In3) 3.71 5.35 5.23 4.77 5.56 0.60", "In 29 (6 O) 3.75 -205 234 234 245 0.18", "Ga 50 (5 O) 3.81 -21.2 -16.2 -16.4 -16.8 0.71", "Ga 43 (4 O) 3.85 23.2 22.8 22.8 23.7 0.70", "O 152 (In2GaZn) 3.94 -2.19 -2.60 -2.47 -2.74 0.32", "O 81 (In2Ga) 3.95 5.18 5.00 4.63 5.27 0.52", "O 100 (InGa2) 3.95 5.00 5.01 4.70 5.18 0.25", "Ga 55 (6 O, was 5 O) 3.98 15.6 -12.0 -12.2 -12.3 0.76"]}, "run_times": ["r²SCAN ground state, with core levels and field gradients, in VASP, 2 runs (168 atoms): 701 to 889 s each on 16 vCPUs (AMD EPYC, Intel Xeon).", "LAK ground state, with core levels and field gradients, in VASP (168 atoms): 886 s on 16 vCPUs (AMD EPYC).", "HSE06 ground state, with core levels and field gradients, in VASP (168 atoms): 2,268 s on 16 vCPUs (AMD EPYC)."]}